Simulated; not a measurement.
{"reaction": "AlF3(NH3) → AlF3 + NH3", "what": "Loss of NH3 from amminetrifluoroaluminium as a neutral molecule, in the gas", "ligands": {"NH3": "ammine"}, "about": "Each species is calculated as one uncharged molecule in vacuum, in its lowest form found, whatever its form in a real solid, liquid or vapour. Molecules are chosen to fill series, and some have never been made.", "series": ["Loss of NH3 from MF3(NH3) as a neutral molecule, in the gas", "Loss of L from AlF3L as a neutral molecule, in the gas", "Loss of NH3 from Al(NH3)Z3 as a neutral molecule, in the gas"], "method": {"program": "The DFT code, in Gaussian basis sets, with all electrons and scalar relativity (X2C).", "structures": "Shapes, conformers and spins were searched with the learned potential OrbMol-v2. The lowest few of each spin were then relaxed in PBE0-D3(BJ), which also gave the harmonic vibrations. That used x2c-TZVPPall on C and H, and the energies' basis on other atoms.", "energies": "Single points on those structures, each with a search for lower electronic states, in x2c-TZVPPall (quadruple zeta from K on) with added diffuse functions, and with no counterpoise correction. Open shells are unrestricted, and so is a singlet where that lowers it. Each species has the spin that is lowest in ωB97M-V, which is the main method. ωB97M(2) is a double hybrid.", "CCSD(T)": "On restricted Hartree–Fock orbitals, in x2c-TZVPPall, plus MP2's change on going to x2c-QZVPPall with added diffuse functions. Hf to Hg instead have cc-pwCVTZ-PP and cc-pwCVQZ-PP, with core potentials. The valence is correlated, with any shells just under it, and the rest is frozen. It isn't extrapolated to a complete basis.", "thermal_terms": "An ideal gas at 1 bar, of rigid rotors with PBE0-D3(BJ)'s unscaled harmonic vibrations. The entropy of modes under about 100 cm⁻¹ is damped by Grimme's formula. Only one conformer counts, so entropies and free energies of floppy molecules are rough. All the methods share these terms, and the spin–orbit shift.", "charges_and_bond_orders": "Intrinsic charges and spin populations come from the DFT code's own form of intrinsic atomic orbitals, and bond orders are Wiberg–Mayer indices in similar orbitals.", "spin_orbit_coupling": "Only degenerate radicals' first-order lowering is counted, from their PBE0 orbitals, or for a free atom from the DFT code's built-in PBE atom."}, "check_against_measurements": "On 25 measured binding enthalpies of neutral ligands (mostly CO on transition metals, and amines and ethers on group 13), ωB97M-V is off by a mean of 13 kJ/mol (12%), and misses the marks that were set beforehand. Its changes between like molecules are 52% off, and 23 of the 27 clear ones have the right sign. The other methods' mean errors are PBE0-D3(BJ) 14% (a miss), r²SCAN-D4 17% (a miss), ωB97M(2) 27% (a miss), CCSD(T) 9.9% on 18. CCSD(T)'s leaves out 2 cases with a free Cu atom or opposed spins, withheld by a rule made after this check showed that such values can be far off.", "check_of_the_search": "Of 139 random reactions that were searched again, with 2.5 times the effort and other random starts, 0 of 263 species and 2 of 32 saddles came out over 4 kJ/mol lower. The largest fall in a barrier was 41 kJ/mol (13%). The reaction enthalpies moved by a mean of 0.1 kJ/mol (0.04%). That leaves out 1 whose repeat hadn't ended.", "products_less_reactants": {"enthalpy_at_298_K_kJ_per_mol": {"ωB97M-V": 164.1, "PBE0-D3(BJ)": 167.0, "r²SCAN-D4": 168.8, "ωB97M(2)": 163.8, "CCSD(T)": 162.9}, "agreement": "The 5 values agree on its sign. They span 6 kJ/mol, or 4% of ωB97M-V's.", "its_parts_kJ_per_mol": {"ωB97M-V electronic energy": 173.8, "spin–orbit shift": 0.0, "PBE0-D3(BJ) zero-point energy": -12.7, "heating to 298 K": 2.9}, "PBE0-D3(BJ)_entropy_at_298_K_J_per_mol_K": 134, "ωB97M-V_Gibbs_energy_at_1_bar_kJ_per_mol": {"298 K": 124, "500 K": 96, "700 K": 69}, "D3(BJ)_dispersion's_part_of_PBE0's_value_kJ_per_mol": 5.3}, "the_broken_bond_in_PBE0-D3(BJ)": {"ligand": "NH3", "distances_Å": {"Al–N": 1.994}, "bond_order": 0.4, "relaxed_force_constant_N_per_m": 150, "ligand's_intrinsic_charge_e": 0.25, "ligand's_Bader_charge_e": 0.06, "electronic_energy_to_part_the_unrelaxed_fragments_kJ_per_mol": 206, "their_relaxation_afterwards_kJ_per_mol": {"the rest": -29, "the ligand": 0}}, "ceilings_on_the_rate": {"method": "A rough ceiling, as no path was searched: the equilibrium constant, times the rate at which the two products would rejoin if every collision of hard spheres 5 Å across did so, and at most kT/h. A barrier to rejoining, a change of spin or the need to line up makes the real rate lower, perhaps by powers of ten. It's the forward rate alone, in the high-pressure limit, so a small molecule at a reactor's pressure can be far slower, and a surface far faster. The rates aren't checked against measurements, and an error of 10 kJ/mol changes one 8-fold at 300 °C. The methods share their entropies, whose error can be tenfold too, and isn't in the spread.", "200 °C": {"log10_of_the_rate_per_s": {"ωB97M-V": -1.0, "PBE0-D3(BJ)": -1.3, "r²SCAN-D4": -1.5, "ωB97M(2)": -1.0, "CCSD(T)": -0.9}, "spread_across_methods_in_powers_of_ten": 0.7, "in_ωB97M-V": {"set_by": "the products' parting", "ΔH_kJ_per_mol": 163, "log10_of_the_prefactor_of_exp(−ΔH/RT)_per_s": 17.0}}, "300 °C": {"log10_of_the_rate_per_s": {"ωB97M-V": 2.1, "PBE0-D3(BJ)": 1.9, "r²SCAN-D4": 1.7, "ωB97M(2)": 2.2, "CCSD(T)": 2.2}, "spread_across_methods_in_powers_of_ten": 0.5, "in_ωB97M-V": {"set_by": "the products' parting", "ΔH_kJ_per_mol": 162, "log10_of_the_prefactor_of_exp(−ΔH/RT)_per_s": 16.9}}, "400 °C": {"log10_of_the_rate_per_s": {"ωB97M-V": 4.3, "PBE0-D3(BJ)": 4.1, "r²SCAN-D4": 4.0, "ωB97M(2)": 4.3, "CCSD(T)": 4.4}, "spread_across_methods_in_powers_of_ten": 0.5, "in_ωB97M-V": {"set_by": "the products' parting", "ΔH_kJ_per_mol": 160, "log10_of_the_prefactor_of_exp(−ΔH/RT)_per_s": 16.8}}}, "species": [{"species": "AlF3(NH3)", "name": "amminetrifluoroaluminium", "formula": "H3AlF3N", "spin": "singlet", "starts_relaxed": {"by the learned potential": 32, "by DFT, until clearly higher": 4}, "in_PBE0-D3(BJ)": {"bonds_to_the_centre": [{"ligand": "F", "count": 3, "distances_Å": {"Al–F": 1.657}, "bond_order": 0.61, "relaxed_force_constant_N_per_m": 428, "ligand's_intrinsic_charge_e": -0.63}, {"ligand": "NH3", "count": 1, "distances_Å": {"Al–N": 1.994}, "bond_order": 0.4, "relaxed_force_constant_N_per_m": 150, "ligand's_intrinsic_charge_e": 0.25}], "angles_degrees": {"F–Al–F": [117], "F–Al–N": [100, 101]}, "centre's_charge_e": {"intrinsic": 1.65, "Bader": 2.57}, "dipole_moment_D": 6.26, "highest_filled_level_eV": -10.42, "orbital_gap_eV": 9.27, "zero_point_energy_kJ_per_mol": 123.6, "entropy_at_298_K_J_per_mol_K": 336, "strongest_harmonic_infrared_bands_[cm⁻¹,km/mol]": [[291, 106], [499, 57], [886, 432], [1266, 210], [3606, 122]], "atoms_Å": "Al 0.000 0.000 0.000; F -0.963 -0.056 -1.347; F 1.016 -1.286 0.245; F -0.648 0.707 1.351; N 1.310 1.399 -0.548; H 1.109 1.736 -1.485; H 2.255 1.031 -0.543; H 1.277 2.192 0.084"}}, {"species": "AlF3", "name": "aluminium trifluoride", "formula": "AlF3", "spin": "singlet", "starts_relaxed": {"by the learned potential": 16, "by DFT, until clearly higher": 3}, "in_PBE0-D3(BJ)": {"bonds_to_the_centre": [{"ligand": "F", "count": 3, "distances_Å": {"Al–F": 1.629}, "bond_order": 0.67, "relaxed_force_constant_N_per_m": 509, "ligand's_intrinsic_charge_e": -0.6}], "angles_degrees": {"F–Al–F": [120]}, "centre's_charge_e": {"intrinsic": 1.81, "Bader": 2.57}, "dipole_moment_D": 0.0, "highest_filled_level_eV": -11.77, "orbital_gap_eV": 10.07, "zero_point_energy_kJ_per_mol": 20.3, "entropy_at_298_K_J_per_mol_K": 278, "strongest_harmonic_infrared_bands_[cm⁻¹,km/mol]": [[246, 67], [298, 140], [957, 382]], "atoms_Å": "Al 0.000 0.000 0.000; F 0.322 0.973 -1.266; F 1.155 -0.307 1.106; F -1.477 -0.667 0.160"}}, {"species": "NH3", "name": "ammonia", "formula": "H3N", "smiles": "N", "spin": "singlet"}], "run_times": ["search over shapes, conformers and spins, with the learned potential OrbMol-v2, 3 runs (4 to 8 atoms): 11 to 42 s each on 4 vCPUs (AMD EPYC).", "PBE0-D3(BJ) relaxations and vibrations, in the DFT code, 3 runs (4 to 8 atoms): 7 to 178 s each on 4 vCPUs (AMD EPYC).", "single points in four functionals, with PBE0's charges and bond orders, in the DFT code, 3 runs (4 to 8 atoms): 12 to 52 s each on 4 vCPUs (AMD EPYC).", "CCSD(T) in a triple-zeta basis, and MP2 in a quadruple-zeta one, in the DFT code (8 atoms): 28 s on 8 vCPUs (AMD EPYC).", "CCSD(T) in a triple-zeta basis, and MP2 in a quadruple-zeta one, in the DFT code, 2 runs (4 atoms): 3 to 7 s each on 4 vCPUs (AMD EPYC).", "PBE0-D3(BJ) single points of the two unrelaxed fragments, in the DFT code (4 atoms): 7 s on 4 vCPUs (AMD EPYC)."]}